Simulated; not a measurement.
{"formula": "Sr2InAl3", "space_group": "Cm", "property": "orbital make-up of the electronic states", "method": {"name": "r²SCAN, with Löwdin's projections of the states", "program": "our DFT code", "known_error": "In our tests on 61 crystals, our DFT code and VASP agreed within 0.05 eV on a centre and 1 point on a share nine times in ten, but another choice of orbitals often changes a share by 10 to 60% of itself, and typically moves a centre by 0.1 eV, or by 0.3 for an early metal's d and 0.7 for a metal's p."}, "notes": ["Our DFT code projects the states on free atoms' orbitals, made orthogonal by Löwdin's method, and our own script averages over energy, so counts and shares are approximate.", "A shell's centre is the mean energy of the middle 80% of its filled states, over all its element's atoms, and its marks are the means around their 10% and 90% points. Its count includes its share of the bonds, so a formally empty shell has one too.", "Energies are from the Fermi level, and states are counted down to −17 eV. A shell may have gaps between its marks, so its centre is a mean and needn't be a level. Weight in a distant band can pull a mark far out, and the centre too.", "Densities of states are of both spins, and are converged to about 5%, except beside narrow peaks and in dips. Those at the Fermi level are averaged over about 0.1 eV, so beside a steep edge they take in its tail.", "The rest of the states lies in shells that aren't named, such as most elements' outer s, or in no orbital, as between the atoms. Most metals' empty p shells aren't projected on, so their neighbours' counts and shares take in part of that weight.", "The empty d shell of Sr is projected on for the shares, and not for the counts.", "The d shell of Sr is wide enough to take in part of the neighbours' states, so its weight at the Fermi level can be too high.", "These states are calculated without spin–orbit coupling, which would split In 5p."], "values": {"filled_shells": {"In 5s": {"electrons_per_atom": 1.2, "centre_eV": -6.13, "lower_mark_eV": -8.0, "upper_mark_eV": -2.8}, "In 5p": {"electrons_per_atom": 2.6, "centre_eV": -2.52, "lower_mark_eV": -5.9, "upper_mark_eV": -0.8}, "Al 3p": {"electrons_per_atom": 2.5, "centre_eV": -2.56, "lower_mark_eV": -6.0, "upper_mark_eV": -0.8}}, "states_at_the_fermi_level_per_eV_per_atom": 0.2, "mean_states_per_eV_per_atom_in_ranges_from_the_fermi_level": {"−1.5 to 0 eV": 0.39, "−0.3 to 0 eV": 0.17, "0 to 0.3 eV": 0.34, "0 to 1.5 eV": 0.56}, "shares_at_the_fermi_level_percent": {"Al 3p": 38, "Sr 4d": 32, "In 5p": 11, "In 5s": 3, "the rest": 16}, "states_at_the_fermi_level_per_eV_per_atom_of_its_element": {"Sr 4d": 0.19, "In 5s": 0.032, "In 5p": 0.13, "Al 3p": 0.15}}, "structure": {"cell": {"a": 11.321, "b": 4.865, "c": 7.996, "beta": 134.38}, "sites": [["Sr", "2a", 0, 0, 0], ["Sr", "2a", 0.0962, 0, 0.5968], ["In", "2a", 0.3888, 0, 0.5771], ["Al", "2a", 0.388, 0, 0.2001], ["Al", "2a", 0.7017, 0, 0.3827], ["Al", "2a", 0.7169, 0, 0.0422]], "relaxed_in": "r²SCAN", "starting_structure": "a calculated one from the Materials Project"}, "ground_state": {"method": "r²SCAN", "program": "our DFT code", "energy_above_hull_meV_per_atom": 9, "magnetic_order": "none"}, "notes_on_the_results": {"notes": ["Within 1.5 eV of the Fermi level the density of states, per eV and atom and averaged over about 0.1 eV, is highest (0.73) at the upper end of that range. Within 1.5 eV of the Fermi level it is lowest (0.16) at −0.20 eV."]}, "run_times": {"this_property": ["Our DFT code, r²SCAN single point with density of states, 2 runs (6 atoms, 9×9×9 k-mesh, 16×16×16 k-mesh for the density of states): 67 to 71 s each on 16 vCPUs (AMD EPYC).", "Of these, the runs added for the analysis of the shells (methods run: r²SCAN) used 18 vCPU-minutes.", "Of these, the runs added for the analysis of the Fermi level (methods run: r²SCAN) used 19 vCPU-minutes.", "A calculation may also rest on runs that weren't added for it."]}}